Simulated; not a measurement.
{"formula": "La3Ni3Zn", "space_group": "Cmcm", "property": "dilute substitutional solute", "of": {"solute": "Cu"}, "method": {"name": "r²SCAN supercell, relaxed in a fixed cell and corrected for its strain", "program": "dft", "known_error": "In pure non-magnetic metals, plain r²SCAN missed 22 measured heats of solution by 0.13 eV on average and up to 0.5, 32 changes of volume by 0.6 Å³ and up to 3.8, with transition metals' the worst, and 18 bindings with a vacancy by 0.07 eV and up to 0.2, and all three heats at saturation were 0.3 to 0.7 eV too high; no compound was checked."}, "notes": ["One atom of Cu took the place of one of Ni or Zn or La in a supercell of 70 atoms that repeats every 10.1 Å, and the atoms were relaxed in the fixed cell. Each of five unlike sites was calculated.", "An element's sites are numbered in the order in which the structure lists them."], "values": {"replaces": "Ni", "site": ["Ni", "4c", 0, 0.7034, 0.25], "heat_of_solution_from_its_element_eV": -0.16, "chemical_potential_of_the_replaced_atom_for_that_heat_from_its_element_eV": -0.4, "heat_of_solution_at_saturation_eV": 0.07, "change_of_volume_Å3_per_solute_atom": 3.9}, "structure": {"cell": {"a": 4.284, "b": 10.061, "c": 13.655}, "sites": [["La", "4c", 0, 0.0067, 0.25], ["La", "8f", 0, 0.2877, 0.1043], ["Ni", "4c", 0, 0.7034, 0.25], ["Ni", "8f", 0, 0.4286, 0.5829], ["Zn", "4a", 0, 0, 0]], "relaxed_in": "r²SCAN", "starting_structure": "a calculated one from the Materials Project"}, "ground_state": {"method": "r²SCAN", "program": "dft", "energy_above_hull_meV_per_atom": 0, "magnetic_order": "none"}, "notes_on_the_results": {"notes": ["Its heat of solution on Ni1 is −0.16 eV, counted from fcc Cu (space group Fm-3m), so dissolving it gives off heat. That is for the growth of the host that favours the solute most, with a chemical potential, counted from the element at 0 K, of −0.40 eV for Ni, in equilibrium with solid LaNi from the Materials Project, solid La₁₁Ni₄Zn₉ from Alexandria and solid La₃Ni₄Zn₂ from OQMD. The heat would be −0.14 eV on Zn, −0.12 eV on Ni2, 0.90 eV on La1 and 1.04 eV on La2, in the growth that favours each. At saturation the heat on Ni1 is 0.07 eV, with chemical potentials, counted from the elements at 0 K, of −0.23 eV for Cu and −0.40 eV for Ni, in equilibrium with solid LaNi from the Materials Project, solid La₁₁Ni₄Zn₉ from Alexandria, solid La₃Ni₄Zn₂ from OQMD and solid LaCu₂ from the Materials Project. That heat depends on how stable solid La₁₁Ni₄Zn₉ and solid La₃Ni₄Zn₂ really are, for which only a predicted structure was used. The higher the heat at saturation, the less dissolves.", "With the Cu on Ni1, relaxing moves the nearest atoms: 2 Ni by 0.01 Å outwards; 7 La by 0.06 Å outwards on average. The Cu ends 0.07 Å off the site, and as nearest neighbours has 2 Ni at 2.61 Å and 7 La at 2.95 to 3.20 Å. By the cell's stress and the host's bulk modulus, each atom of Cu would swell the crystal by 3.9 Å³, or 19% of a mean atom's volume. The Cu has next to no moment.", "On Zn the Cu would change the volume by −3.5 Å³, and has 4 Ni at 2.51 Å. On Ni2 it would change the volume by +3.5 Å³, and has 2 Zn at 2.56 Å, 2 Ni at 2.59 to 2.72 Å and 2 La at 2.97 to 3.02 Å. On La1 it would change the volume by −11.2 Å³, ends 0.68 Å off the site, and has 4 Ni at 2.64 to 2.70 Å, 1 Zn at 2.79 Å and 1 La at 2.99 Å. On La2 it would change the volume by −15.4 Å³, ends 0.62 Å off the site, and has 4 Ni at 2.68 Å, 1 Zn at 2.79 Å and 1 La at 2.87 Å.", "No site between the atoms was calculated. Each cell was relaxed again after the Cu had been pushed 0.3 Å off its place, so that no symmetry could hold it. That lowered the cell's energy by 0.08 eV for the lone Cu on La1, and the results above are for that form. A lower form may still have been missed. Zero-point motion and the entropy of vibrations are left out."]}, "run_times": {"this_property": ["Choice of a supercell: 4 s on 16 vCPUs (AMD EPYC).", "r²SCAN single point, 21 runs: from 95 s (14 atoms, 600 k-points) to 12 min (70 atoms, 120 k-points) on 16 vCPUs (AMD EPYC), summing to 88 min.", "r²SCAN relaxation in a fixed cell, 16 runs (70 atoms, 18 k-points): from 45 s (3 steps) to 4.0 min (8 steps) on 16 vCPUs (AMD EPYC), summing to 38 min.", "Together these used 34 vCPU-hours.", "Its runs, timed or not, include those on the perfect crystal, but not any shared ones behind its elements' energies and its competing phases."]}}